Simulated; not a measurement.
{"formula": "ScCo2RhB", "space_group": "P4/mmm", "property": "plasma frequency and Fermi velocity", "method": {"name": "r²SCAN", "program": "The DFT code and BoltzTraP2 26.3.1", "known_error": "In our tests on 28 metals, its plasma frequencies missed the measured ones by 13% in the median and were mostly too high, most of all in the magnets Fe and FeSn, at 1.7 and 2.6 times the measured."}, "notes": ["BoltzTraP2 interpolated the bands from 165 irreducible k-points. The sums over the Fermi surface are at 300 K, without spin–orbit coupling. The plasma frequency is Drude's, unscreened. All electrons are taken to have one mean free path λ, which isn't calculated. Correlations that make electrons heavier are left out.", "These are the figures of the magnetic order that is given, and can change much with that order.", "The remaining notes are on the crystal's structure and ground state.", "r²SCAN puts the magnetic metals Cr, Fe and Co too low in energy beside many of their compounds, so one that has been made can seem unstable, most of all where that element is among its competing phases.", "r²SCAN can give a metal moments that are too large, or that the real one lacks, and can choose the wrong order."], "values": {"plasma_frequency_eV": 2.17, "rms_fermi_velocity_1e5_m_per_s": 2.69, "resistivity_times_mean_free_path_1e-16_ohm_m2": 29.5, "lowest_plasma_frequency_eV": 1.7, "highest_plasma_frequency_eV": 2.37, "resistivity_times_mean_free_path_along_best_axis_1e-16_ohm_m2": 25.5, "resistivity_times_mean_free_path_along_worst_axis_1e-16_ohm_m2": 43.0}, "structure": {"cell": {"a": 3.895, "c": 4.061}, "sites": [["Sc", "1a", 0, 0, 0], ["Co", "2e", 0, 0.5, 0.5], ["Rh", "1c", 0.5, 0.5, 0], ["B", "1d", 0.5, 0.5, 0.5]], "relaxed_in": "r²SCAN", "starting_structure": "a calculated one from the Alexandria database"}, "ground_state": {"method": "r²SCAN", "program": "dft", "energy_above_hull_meV_per_atom": 118, "magnetic_order": "antiferromagnetic"}, "notes_on_the_results": {"notes": ["The plasma frequency is 2.37 eV in the ab plane and 1.70 along c, with a root mean square of 2.17. On their own k-mesh, these sums have 0.31 states per eV and atom at the Fermi level.", "The resistivity times λ is 25.5 × 10⁻¹⁶ Ω m² in the ab plane and 43.0 along c, with a harmonic mean of 29.5."]}, "run_times": {"this_property": ["r²SCAN single point with band energies, 3 runs (10 atoms, 726 k-points, spin-polarised): from 23 s (bands at 72 k-points) to 37 s (bands at 320 k-points) on 16 vCPUs (Intel Xeon), summing to 86 s.", "BoltzTraP2, band interpolation and Boltzmann transport, 2 runs (10 atoms, 10 bands): 4 s (72 irreducible k-points) and 4 s (165 irreducible k-points) on 4 vCPUs (AMD EPYC).", "Together these used 23 vCPU-minutes."]}}